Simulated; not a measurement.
{"fragment": "Si3H8", "formula": "Si3H8", "covered_by": "Mo*, 24 in the cell, or 19.4 a nm²", "face": "tetragonal MoSi₂(112)", "about": "Part of a network of reactions for the thermal atomic layer deposition of MoSi2 on itself. The slab was cut from the crystal at rev-vdW-DF2's lattice (a = 3.215, c = 7.867 Å), and is 8.3 Å thick, with its lowest 57% of atoms held and Si outermost. In rev-vdW-DF2 it had the lowest surface energy of 19 endings of 9 low-index faces that aren't polar, each in its smallest cell, at chemical potentials midway between those of the film's equilibria with its two neighbouring solids. In rev-vdW-DF2's tests of this slab with Cl, CO and an adatom, a finer k-mesh than the energies' moved an energy of adsorption by up to 0.02 eV (1.8%), a wider cell (where the site was the same) by 0.03 eV (2.3%), and more held layers by 0.09 eV (7.4%), where the percentages are of those energies' mean size. Its outer atoms shift off their symmetric places, in patterns that lie within 0.02 eV a cell of one another. The film is taken to be this form of the crystal, though it may grow in another, or be amorphous.", "method": "Plane-wave PAW DFT in our DFT code. rev-vdW-DF2 made the structures and vibrations, from starts that learned potentials proposed, and r²SCAN+rVV10, optB88-vdW and RPBE are single points on those structures. optB88-vdW is close kin to rev-vdW-DF2, so their agreement shows little. RPBE has no dispersion, so it binds large fragments too weakly, to the slab and to each other. A star marks what is adsorbed. Energies are electronic, with no zero-point energy unless they say so. PET-MAD ran with D3 dispersion. The slab is Mo24Si60, with its lowest 48 atoms held, in a cell of 1.24 nm² by 30 Å, with a dipole correction. Its k-mesh is 2×2 shifted for structures and 3×3 for energies, which are extrapolated from a Gaussian smearing of 0.2 eV. Each energy had a search for lower electronic states. rev-vdW-DF2's also tested for a magnet, and the other methods have spin only where it found one. In a bond or a structure the slab's atoms are marked (s) and the layer's (l), and z is from the slab's highest atom under the layer alone. Atoms count as bonded within 1.22 times the sum of their covalent radii plus 0.1 Å, and hollows of different stacking aren't told apart. The layer serves as the surface. Its atoms stay near their places in the lowest arrangement found in which all touch the slab, and none of the slab's moves by over about 1.8 Å. Each energy is taken against that layer alone. Whatever the equation names is added to the whole layer. Whether such a layer would form, or last at a process's temperature, isn't tested here.", "the_layer_alone_in_rev-vdW-DF2": {"copies_by_their_bonds": {"Mo to 1 Si": 9, "Mo to 2 Mo and 5 Si": 6, "Mo to 1 Mo and 2 Si": 3, "Mo to 1 Mo and 3 Si": 3, "Mo to 2 Si": 3}, "contacts_of_bonding_length_between_copies": {"Mo–Mo": 73}}, "known_errors": ["Against 9 binding energies of H, O and small molecules on Ru, Rh and Ir, derived from measurements, the mean absolute error was 0.33 eV (29% of the mean size) in rev-vdW-DF2, 0.49 (43%) in r²SCAN+rVV10, 0.33 (29%) in optB88-vdW and 0.29 (25%) in RPBE. In rev-vdW-DF2, all of them were too strong. RPBE's error is mostly that of NH₃ and two alkanes, which it binds too weakly or not at all. In rev-vdW-DF2, 7 differences between them of over 0.2 eV (0.61 on average) were 25% off, and 100% had the right sign. So rev-vdW-DF2 missed our pass mark (0.2 eV and 25%, with differences under 50% off and 85% right in sign). Trends between faces are barely tested. No measured case had a halogen, a precursor or a large ligand, or was on Mo or a compound.", "That check is of clean faces. Among spectators only two values were checked, water's binding among O on Ru and CO's barrier to burning among O on Rh (with 0.44 of a layer, against the measured 0.5), and the mean absolute error was 0.18 eV (20% of the mean size) in rev-vdW-DF2, 0.33 (37%) in r²SCAN+rVV10, 0.18 (21%) in optB88-vdW and 0.27 (30%) in RPBE. These are too few for a pass.", "A lower arrangement may exist. A fragment that is no step's reactant has seldom had such a start.", "Of 161 random states and tops on covered faces, a search twice as long from another seed found one lower by over 0.1 eV for 29 (18%), by 1.12 eV at most, and only a higher one for 25. It found one for 1 of the 2 that had none.", "In 14 random cases with no spin in the narrower cells, VASP's r²SCAN+rVV10 gave the saddles' heights over their two ends within 0.008 eV of this program's on average (1.0% of their mean size), and 0.04 eV at worst."], "search": "The learned potential PET-MAD relaxed 112 starts. The starts brought the free molecule down onto the layer, so a lower form may lie behind a barrier. Another learned potential relaxed the lowest again, with more starts. DFT relaxed 2 of the proposed structures.", "outcome": "No minimum was found in which it and the layer both stay whole. In rev-vdW-DF2 the lowest of the starts that broke gave SiH3SiH2* + SiH3*.", "run_times": ["a search for a fragment's layers with the learned potential PET-MAD (112 atoms): 2,851 s on 16 vCPUs (AMD EPYC).", "anneals by molecular dynamics, and relaxations with a learned potential, and not DFT (108 atoms): 99 s on one shared H100.", "relaxations with a learned potential, and not DFT, 2 runs (108 to 119 atoms): 1 to 56 s each on one shared H100.", "rev-vdW-DF2 relaxation of a slab in our DFT code, 6 runs (108 to 119 atoms): 120 to 1,501 s each on 16 vCPUs (AMD EPYC, Intel Xeon).", "rev-vdW-DF2 single point on a slab in our DFT code, with a search for lower electronic states, 3 runs (108 atoms): 24 to 393 s each on 16 vCPUs (AMD EPYC).", "a search for a fragment's poses with the learned potential PET-MAD (119 atoms): 1,832 s on 16 vCPUs (Intel Xeon).", "r²SCAN+rVV10 single point on a slab in our DFT code, with a search for lower electronic states (108 atoms): 282 s on 16 vCPUs (AMD EPYC).", "optB88-vdW single point on a slab in our DFT code, with a search for lower electronic states (108 atoms): 53 s on 16 vCPUs (AMD EPYC).", "RPBE single point on a slab in our DFT code, with a search for lower electronic states (108 atoms): 80 s on 16 vCPUs (AMD EPYC)."]}